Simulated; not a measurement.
{"formula": "Sr3NbV2O9", "space_group": "P2", "property": "band gap and magnetic moments under pressure", "method": {"name": "r²SCAN+U (U = 1 eV on V), from cells of slightly less and more volume with the shape and atoms relaxed, at 0 K", "program": "dft", "known_error": "In our tests of r²SCAN on nine mostly stiff crystals without moments, the gap's dE/d ln V was on average 1.0 eV from the measured one and its dE/dP 7 meV per GPa, though a soft crystal's error per GPa can be many times that, and those tests say nothing of a magnet's slopes."}, "notes": ["The remaining notes are on the crystal's structure and ground state.", "In our tests on oxides, the gap in r²SCAN with a U missed measured ones by 0.5 eV on average, and was about as often too wide as too narrow.", "r²SCAN+U can choose the wrong magnetic order, or give one to a crystal that really has none.", "With a U, an order of the d orbitals can distort a crystal far more than it really does."], "values": {"gap_slope_with_pressure_meV_per_GPa": -10.5, "gap_slope_with_log_volume_eV": 1.82, "least_direct_gap_slope_with_log_volume_eV": 1.82, "log_moment_slope_with_log_volume": 0.52, "hydrostatic_bulk_modulus_GPa": 174}, "structure": {"cell": {"a": 6.806, "b": 5.552, "c": 9.617, "beta": 90.1}, "sites": [["Sr", "1a", 0, 0, 0], ["Sr", "1b", 0, 0.4843, 0.5], ["Sr", "2e", 0.3281, 0.4897, 0.1663], ["Sr", "2e", 0.3305, 0.9942, 0.6654], ["Nb", "1c", 0.5, 0.9928, 0], ["Nb", "1d", 0.5, 0.4908, 0.5], ["V", "2e", 0.1538, 0.497, 0.8311], ["V", "2e", 0.156, 0.9899, 0.3343], ["O", "1a", 0, 0.4844, 0], ["O", "1b", 0, 0.9839, 0.5], ["O", "2e", 0.0045, 0.2366, 0.752], ["O", "2e", 0.0079, 0.73, 0.7531], ["O", "2e", 0.3297, 0.9933, 0.1663], ["O", "2e", 0.331, 0.2432, 0.417], ["O", "2e", 0.3314, 0.4924, 0.667], ["O", "2e", 0.3315, 0.7457, 0.9164], ["O", "2e", 0.3327, 0.7433, 0.4136], ["O", "2e", 0.3348, 0.2522, 0.9146]], "relaxed_in": "r²SCAN+U (U = 1 eV on V)", "starting_structure": "a calculated one from the Alexandria database"}, "ground_state": {"method": "r²SCAN+U", "program": "dft", "energy_above_hull_meV_per_atom": 0, "band_gap_eV": 0.88, "magnetic_order": "antiferromagnetic"}, "notes_on_the_results": {"notes": ["With 2% less and more volume (steps of 0.02 in ln V), and the shape and atoms relaxed, in the same magnetic order, the pressure changes by +3.64 and −3.31 GPa, which is a bulk modulus of 174 GPa. Each 1% of volume changes a by 0.33%, b by 0.34% and c by 0.33%, and the angles too.", "The r²SCAN+U gap changes by −34 meV when squeezed and by +39 meV when stretched, so dE/d ln V is 1.82 eV and dE/dP is −10.5 meV per GPa.", "The gap stays direct, so the least direct gap has nearly the same slope.", "The integral of the spin density's size, which is 0.21 μB per atom, changes by −1.07% when squeezed and by +0.99% when stretched, so d ln m/d ln V is 0.52.", "The remaining notes are on the crystal's structure and ground state.", "The crystal's relaxation began in space group P-3m1 with 15 atoms in the primitive cell, and didn't keep that symmetry.", "Against the structure on which the magnetic orders were first compared, the lowest one's relaxation shifts atoms by up to 0.06 Å."]}, "run_times": {"this_property": ["r²SCAN+U relaxation in a fixed cell, 7 runs (60 atoms, 60 k-points, spin-polarised): from 5.7 min (5 steps) to 9.8 min (7 steps) on 16 vCPUs (AMD EPYC), summing to 53 min.", "r²SCAN+U single point with band energies, 3 runs (60 atoms, 60 k-points, bands at 24 k-points, spin-polarised): 2.5 to 2.8 min each on 16 vCPUs (AMD EPYC), summing to 8.2 min.", "Together these used 16 vCPU-hours."]}}